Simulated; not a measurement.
{"formula": "BaAg2SnTe3S", "space_group": "P1", "property": "effective masses", "method": {"name": "r²SCAN+rVV10 without spin–orbit coupling or phonons, as the bare bands' conductivity masses, averaged over each edge's carriers at 300 K", "program": "The DFT code and BoltzTraP2 26.3.1"}, "notes": ["A carrier's mass is the harmonic mean over directions.", "The distance to the next band is the least at one k-point, among the states within 0.1 eV of the edge.", "Coordinates of k are in the reciprocal axes of the conventional cell.", "The remaining notes are on the crystal's structure and ground state.", "r²SCAN+rVV10 puts Cu's and Ag's filled d levels too high, so such a compound's gap is typically 0.6 to 1.1 eV too narrow, and can close."], "caution": "Some of these results are doubtful; see the notes after them.", "values": {"electron_mass_mₑ": 0.37, "electron_masses_by_direction_mₑ": {"at 14° from c": 0.26, "at 24° from [1−10]": 0.4, "at 16° from the normal to the ac plane": 0.54}, "electron_density_of_states_mass_mₑ": 0.36, "effective_density_of_conduction_states_at_300_K_per_cm3": 5.5e+18, "conduction_bottom_at": "zone-boundary point k = (0.5, 0.5, −0.5)", "distance_to_the_next_conduction_band_eV": 1.71, "hole_mass_mₑ": 0.48, "hole_masses_by_direction_mₑ": {"at 17° from [011]": 0.28, "at 12° from the normal to the bc plane": 0.61, "at 18° from [1−11]": 1.1}, "hole_density_of_states_mass_mₑ": 0.54, "effective_density_of_valence_states_at_300_K_per_cm3": 1e+19, "valence_top_at": "zone-boundary point k = (0.5, 0.5, −0.5)", "distance_to_the_next_valence_band_eV": 0.99}, "structure": {"cell": {"a": 6.912, "b": 6.779, "c": 6.979, "alpha": 109.98, "beta": 116.33, "gamma": 101.41}, "sites": [["Ag", "1a", 0, 0, 0], ["Ag", "1a", 0.3973, 0.4236, 0.1757], ["Ba", "1a", 0.1576, 0.7306, 0.502], ["Sn", "1a", 0.7132, 0.1859, 0.5116], ["Te", "1a", 0.0961, 0.5794, 0.9205], ["Te", "1a", 0.3243, 0.2535, 0.4969], ["Te", "1a", 0.6582, 0.1785, 0.0923], ["S", "1a", 0.7365, 0.8468, 0.5468]], "relaxed_in": "r²SCAN+rVV10", "starting_structure": "a calculated one from the Open Quantum Materials Database"}, "ground_state": {"method": "r²SCAN+rVV10", "program": "dft", "energy_above_hull_meV_per_atom": 55, "magnetic_order": "none"}, "notes_on_the_results": {"notes": ["The gap of these bands, 0.33 eV, is well under HSE06's with spin–orbit coupling, 0.79, so a light band's mass is probably too light.", "The remaining notes are on the crystal's structure and ground state.", "The crystal's relaxation moved far from the starting structure."], "on_the_method": {"known_error": "These bands' gap is far from HSE06's, which our tests don't cover, and a light band's mass can then be off by a factor of two or more."}}, "run_times": {"this_property": ["r²SCAN+rVV10 single point with band energies, 5 runs (8 atoms, 120 k-points): from 23 s (bands at 112 k-points) to 32 s (bands at 320 k-points) on 16 vCPUs (AMD EPYC), summing to 2.4 min.", "BoltzTraP2, band interpolation and Boltzmann transport (8 atoms, 2 bands, 640 irreducible k-points): 6 s on 4 vCPUs (Intel Xeon).", "Together these used 38 vCPU-minutes."]}}